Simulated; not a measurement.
{"film": "amorphous In–Ga–Zn oxide (In:Ga:Zn = 10:1:1)", "defect": "none", "method": "Plane-wave PAW DFT in VASP 6.6.1, with the potentials In_d, Ga_d_GW, Zn, O and H, at 450 eV, in a periodic amorphous cell of about 72 metal atoms, made self-consistent at the one k-point (¼, ¼, ¼). Each run begins with a rough one in PBEsol, which in a charged cell gives a BRMIX warning, as it starts from neutral atoms. Every run is a single point at a structure that r²SCAN relaxed in our DFT code, in a cell that a learned potential had quenched. r²SCAN and LAK are meta-GGAs, and HSE06 is a screened hybrid. A shift is a core electron's binding energy, as XPS sees it, less its element's mean in the perfect cell. An initial-state shift has no hole, and is that of the depth of r²SCAN's 1s level, for the metals too. A shift with the hole comes from the cost in total energy of taking an electron from one atom's O 1s, In 3d, Ga 2p or Zn 2p shell and out of the cell, while the valence electrons relax, without spin, and the atoms and the other core electrons are held. That cost less the 1s level's depth is set against its mean over eight O, or two atoms of that metal, drawn at random from the perfect cell, and the difference is added to the initial-state shift. So a cell's drawn atoms of one element have the same mean shift in every method, and the methods' agreement on the metals is partly by construction. The crystals were relaxed in r²SCAN in VASP, and then run likewise. In, Ga and Zn count as bonded to O within 2.65, 2.35 and 2.5 Å, and to H within 2.45, 2.2 and 2.25, and H to O within 1.3.", "film's_making": "The film is modelled by 7 cubic, periodic and stoichiometric cells of 177 atoms, with no surface and no hydrogen of their own. A learned potential cooled each from a melt, at 30 K/ps from 1,900 to 700 K, at no pressure. Most compositions were cooled more slowly, but those like this one then tend to crystallise. 1 more of this film's cells was dropped for beginning to crystallise. r²SCAN relaxed the cells to zero pressure, though a cube keeps a shear stress of about 1 GPa, and aged them: it put a vacancy (neutral, and +2) or a proton at each O, or a hydride beside each metal atom, relaxed, undid that and relaxed again, and kept any form that was over 0.04 eV lower with no O–O or metal–metal bond. A wider search can still find lower ones. A sputtered or ALD film isn't made so, and its structure may differ.", "known_errors": "An initial-state shift can have the wrong sign beside a defect: in our first 450 or so defects, r²SCAN's hole added 0.4 to 1.0 eV at a hydroxyl, and took 0.3 to 1.0 eV from a metal with trapped electrons, 0.2 ± 0.1 from a hydride's metal and 0.1 ± 0.2 from an O beside a vacancy. Beside a charged defect that was alone, with no free carriers, the shifts would be roughly 0.2 eV higher for each positive charge and lower for each negative one, which can be 100% of them, and that isn't added. The few drawn atoms leave the zero of the shifts with a hole unsure by about 0.04 eV, or 8% of a shift of 0.5 eV. In five defects' cells, a cutoff of 600 eV or four k-points moved r²SCAN's shifts by at most 0.01 eV, or 2% of their mean size. Between gases, such shifts were within about 5% of those of PySCF with all electrons, though each metal had only two or three gases. No larger cell was tried, and no second code has repeated a film.", "lab_check": "Against hydroxyls' measured O 1s shifts in eight crystalline hydroxides and oxyhydroxides, r²SCAN's were 14% (0.16 eV) off on average, mostly too small, which passes our bar of 25%. LAK's and HSE06's were 12% off. In amorphous InGaZnO₄, ZnGa₂O₄ and ZnAl₂O₄, seven separations of O 1s from a metal's line, less the same in that metal's own oxide, were 92% (0.23 eV) off in r²SCAN, which misses that bar, though the sources themselves scatter by 0.1 to 0.3 eV. The shifts of metal–metal bonds in GaSe and InSe had the right sign and were 33% too small, but are too few for a test. No shift at a vacancy or a hydride was checked.", "series": "XPS shifts: perfect cells of amorphous In–Ga–Zn oxide (In:Ga:Zn = 10:1:1)", "cell": {"name": "cell 3", "atoms": "In60 Ga6 Zn6 O105", "side_Å": 13.24, "film's_density_g/cm³": 6.57}, "atoms": [{"line": "In 3d of atom 17", "neighbours": "O at 2.10, 2.12, 2.18, 2.22, 2.28 and 2.43 Å; nearest metal Zn at 3.14 Å", "initial-state_shift_in_r²SCAN_eV": 0.04, "shift_with_the_hole_eV": {"r²SCAN": 0.02, "LAK": 0.03, "HSE06": 0.03}}, {"line": "In 3d of atom 19", "neighbours": "O at 2.04, 2.08, 2.23, 2.23, 2.27 and 2.52 Å; nearest metal In at 3.11 Å", "initial-state_shift_in_r²SCAN_eV": -0.16, "shift_with_the_hole_eV": {"r²SCAN": -0.15, "LAK": -0.16, "HSE06": -0.15}}, {"line": "Ga 2p of atom 64", "neighbours": "O at 1.83, 1.85, 1.86 and 1.89 Å; nearest metal In at 3.21 Å", "initial-state_shift_in_r²SCAN_eV": 0.05, "shift_with_the_hole_eV": {"r²SCAN": 0.08, "LAK": 0.07, "HSE06": 0.08}}, {"line": "Ga 2p of atom 65", "neighbours": "O at 1.89, 1.90, 1.95, 1.95 and 2.04 Å; nearest metal In at 3.26 Å", "initial-state_shift_in_r²SCAN_eV": 0.04, "shift_with_the_hole_eV": {"r²SCAN": 0.02, "LAK": 0.03, "HSE06": 0.02}}, {"line": "Zn 2p of atom 67", "neighbours": "O at 1.89, 1.96, 1.97 and 1.98 Å; nearest metal In at 2.91 Å", "initial-state_shift_in_r²SCAN_eV": -0.01, "shift_with_the_hole_eV": {"r²SCAN": 0.01, "LAK": -0.01, "HSE06": 0.0}}, {"line": "Zn 2p of atom 69", "neighbours": "O at 1.91, 1.93, 2.00 and 2.06 Å; nearest metal In at 2.84 Å", "initial-state_shift_in_r²SCAN_eV": 0.43, "shift_with_the_hole_eV": {"r²SCAN": 0.42, "LAK": 0.44, "HSE06": 0.43}}, {"line": "O 1s of atom 75", "neighbours_(and_how_many_O_each_metal_has)": "Ga at 1.87 Å (5 O), In at 2.09 Å (6 O), In at 2.19 Å (5 O)", "initial-state_shift_in_r²SCAN_eV": 0.0, "shift_with_the_hole_eV": {"r²SCAN": 0.03, "LAK": 0.06, "HSE06": 0.03}}, {"line": "O 1s of atom 78", "neighbours_(and_how_many_O_each_metal_has)": "In at 2.05 Å (4 O), In at 2.05 Å (5 O), In at 2.07 Å (5 O)", "initial-state_shift_in_r²SCAN_eV": 0.0, "shift_with_the_hole_eV": {"r²SCAN": 0.07, "LAK": 0.07, "HSE06": 0.08}}, {"line": "O 1s of atom 92", "neighbours_(and_how_many_O_each_metal_has)": "Ga at 2.05 Å (6 O), In at 2.13 Å (6 O), In at 2.15 Å (5 O), In at 2.19 Å (6 O)", "initial-state_shift_in_r²SCAN_eV": 0.4, "shift_with_the_hole_eV": {"r²SCAN": 0.37, "LAK": 0.36, "HSE06": 0.39}}, {"line": "O 1s of atom 96", "neighbours_(and_how_many_O_each_metal_has)": "Ga at 1.89 Å (5 O), In at 2.16 Å (6 O), In at 2.26 Å (6 O), In at 2.33 Å (6 O)", "initial-state_shift_in_r²SCAN_eV": 0.02, "shift_with_the_hole_eV": {"r²SCAN": 0.09, "LAK": 0.1, "HSE06": 0.09}}, {"line": "O 1s of atom 107", "neighbours_(and_how_many_O_each_metal_has)": "Ga at 1.93 Å (5 O), In at 2.09 Å (5 O), In at 2.13 Å (4 O), In at 2.50 Å (7 O)", "initial-state_shift_in_r²SCAN_eV": 0.1, "shift_with_the_hole_eV": {"r²SCAN": 0.17, "LAK": 0.17, "HSE06": 0.18}}, {"line": "O 1s of atom 135", "neighbours_(and_how_many_O_each_metal_has)": "In at 2.16 Å (5 O), In at 2.16 Å (6 O), In at 2.19 Å (5 O), In at 2.29 Å (5 O)", "initial-state_shift_in_r²SCAN_eV": 0.02, "shift_with_the_hole_eV": {"r²SCAN": -0.04, "LAK": -0.04, "HSE06": -0.04}}, {"line": "O 1s of atom 150", "neighbours_(and_how_many_O_each_metal_has)": "In at 2.08 Å (4 O), Zn at 2.09 Å (5 O), In at 2.11 Å (5 O), In at 2.52 Å (6 O)", "initial-state_shift_in_r²SCAN_eV": 0.17, "shift_with_the_hole_eV": {"r²SCAN": 0.04, "LAK": 0.04, "HSE06": 0.03}}, {"line": "O 1s of atom 176", "neighbours_(and_how_many_O_each_metal_has)": "Zn at 1.92 Å (4 O), In at 2.07 Å (6 O), In at 2.11 Å (6 O)", "initial-state_shift_in_r²SCAN_eV": -0.51, "shift_with_the_hole_eV": {"r²SCAN": -0.53, "LAK": -0.56, "HSE06": -0.57}}], "initial-state_shifts_of_all_its_atoms_in_r²SCAN_eV": {"In": {"atoms": 60, "standard_deviation": 0.27, "least": -0.79, "most": 0.64, "mean_by_neighbours,_where_three_or_more_have_them": {"the 4 with 4 O": 0.28, "the 22 with 5 O": 0.09, "the 31 with 6 O": -0.09, "the 3 with 7 O": -0.08}}, "Ga": {"atoms": 6, "standard_deviation": 0.13, "least": -0.13, "most": 0.24, "mean_by_neighbours,_where_three_or_more_have_them": {"the 3 with 5 O": 0.06}}, "Zn": {"atoms": 6, "standard_deviation": 0.27, "least": -0.49, "most": 0.43, "mean_by_neighbours,_where_three_or_more_have_them": {"the 3 with 4 O": 0.14, "the 3 with 5 O": -0.14}}, "O": {"atoms": 105, "standard_deviation": 0.31, "least": -0.81, "most": 1.23, "mean_by_neighbours,_where_three_or_more_have_them": {"the 5 with In2Ga": -0.09, "the 3 with In2Zn": -0.2, "the 20 with In3": -0.17, "the 18 with In3Ga": 0.05, "the 18 with In3Zn": 0.04, "the 34 with In4": 0.1}}}, "mean_binding_energy_of_O_1s_less_a_metal_line's,_less_the_same_in_its_crystalline_oxide_eV": {"In 3d, against In₂O₃": {"r²SCAN": -0.07, "LAK": -0.07, "HSE06": -0.08}, "Ga 2p, against β-Ga₂O₃": {"r²SCAN": -0.34, "LAK": -0.33, "HSE06": -0.32}, "Zn 2p, against ZnO": {"r²SCAN": -0.34, "LAK": -0.31, "HSE06": -0.29}}, "mean_seconds_for_one_hole_on_16_vCPUs,_with_the_last_two_starting_from_r²SCAN's_orbitals": {"the start in PBEsol": 260, "r²SCAN": 400, "LAK": 602, "HSE06": 2733}, "run_times": ["r²SCAN ground state, with core levels and field gradients, in VASP (177 atoms): 698 s on 16 vCPUs (AMD EPYC).", "single points with a core hole in r²SCAN, then LAK, then HSE06, in VASP, 14 runs (177 atoms): 3,133 to 5,363 s each on 16 vCPUs (AMD EPYC, Intel Xeon).", "LAK ground state, with core levels and field gradients, in VASP (177 atoms): 1,110 s on 16 vCPUs (AMD EPYC).", "HSE06 ground state, with core levels and field gradients, in VASP (177 atoms): 3,507 s on 16 vCPUs (AMD EPYC)."]}